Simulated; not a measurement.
{"formula": "Ta4CrMn3", "space_group": "P4/mmm", "property": "plasma frequency and Fermi velocity", "method": {"name": "r²SCAN", "program": "The DFT code and BoltzTraP2 26.3.1", "known_error": "In our tests on 28 metals, its plasma frequencies missed the measured ones by 13% in the median and were mostly too high, most of all in the magnets Fe and FeSn, at 1.7 and 2.6 times the measured."}, "notes": ["BoltzTraP2 interpolated the bands from 15960 irreducible k-points. The sums over the Fermi surface are at 300 K, without spin–orbit coupling. The plasma frequency is Drude's, unscreened. All electrons are taken to have one mean free path λ, which isn't calculated. Correlations that make electrons heavier are left out.", "These are the figures of the magnetic order that is given, and can change much with that order.", "The remaining notes are on the crystal's structure and ground state.", "r²SCAN puts the magnetic metals Cr, Fe and Co too low in energy beside many of their compounds, so one that has been made can seem unstable, most of all where that element is among its competing phases.", "r²SCAN can give a metal moments that are too large, or that the real one lacks, and can choose the wrong order."], "values": {"plasma_frequency_eV": 4.31, "rms_fermi_velocity_1e5_m_per_s": 5.59, "resistivity_times_mean_free_path_1e-16_ohm_m2": 15.7, "lowest_plasma_frequency_eV": 3.78, "highest_plasma_frequency_eV": 4.55, "resistivity_times_mean_free_path_along_best_axis_1e-16_ohm_m2": 14.1, "resistivity_times_mean_free_path_along_worst_axis_1e-16_ohm_m2": 20.6, "spin_polarisation_of_current_percent": -10}, "structure": {"cell": {"a": 3.054, "c": 12.26}, "sites": [["Ta", "2g", 0, 0, 0.1277], ["Ta", "2g", 0, 0, 0.376], ["Cr", "1c", 0.5, 0.5, 0], ["Mn", "1d", 0.5, 0.5, 0.5], ["Mn", "2h", 0.5, 0.5, 0.2525]], "relaxed_in": "r²SCAN", "starting_structure": "a calculated one from the Alexandria database"}, "ground_state": {"method": "r²SCAN", "program": "dft", "energy_above_hull_meV_per_atom": 20, "magnetic_order": "ferromagnetic"}, "notes_on_the_results": {"notes": ["The plasma frequency is 4.55 eV in the ab plane and 3.78 along c, with a root mean square of 4.31.", "The resistivity times λ is 14.1 × 10⁻¹⁶ Ω m² in the ab plane and 20.6 along c, with a harmonic mean of 15.7.", "The mean plasma frequency is 2.89 eV for the majority spin and 3.20 eV for the minority spin, which add in squares. In these sums the two spins have 0.11 and 0.22 states per eV and atom, with root-mean-square velocities of 6.44 and 5.10 × 10⁵ m/s. With one relaxation time, the current's spin polarisation is 10%, in favour of the minority spin."]}, "run_times": {"this_property": ["r²SCAN single point with band energies, 46 runs (8 atoms, 1,024 k-points, spin-polarised): from 17 s (bands at 84 k-points) to 40 s (bands at 760 k-points) on 16 vCPUs, summing to 20 min.", "BoltzTraP2, band interpolation and Boltzmann transport, 5 runs (8 atoms, 14 bands): from 11 s (180 irreducible k-points) to 86 s (2,904 irreducible k-points) on 4 vCPUs (AMD EPYC), summing to 2.4 min.", "BoltzTraP2, band interpolation and Boltzmann transport, 2 runs (8 atoms, 14 bands): 5.4 min (7,688 irreducible k-points) and 25 min (15,960 irreducible k-points) on 32 vCPUs (AMD EPYC).", "Together these used 22 vCPU-hours."]}}